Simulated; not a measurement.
{"formula": "C14H14N4S4", "space_group": "C2/c", "property": "band gap", "method": {"name": "HSE06, without phonons or spin–orbit coupling, but for the values that name the coupling", "program": "dft", "known_error": "In our tests on crystals of molecules or rare-gas atoms, HSE06's gap was 2 to 4.6 eV narrower than our G₀W₀'s and 3.8 narrower than one measured band gap, though 0.3 above one edge of absorption."}, "notes": ["HSE06's band edges were sought on its k-mesh, at points where the ground state's bands lie at or near their edges, and where its own levels pointed to a narrower gap. So a place that symmetry doesn't fix is usually taken from those bands, and is only rough.", "Coordinates of k are in the reciprocal axes of the conventional cell."], "structure": {"cell": {"a": 17.673, "b": 9.006, "c": 10.982, "beta": 115.12}, "sites": [["C", "8f", 0.0409, 0.2322, 0.2992], ["C", "8f", 0.0418, 0.4994, 0.7982], ["C", "8f", 0.082, 0.3657, 0.3468], ["C", "8f", 0.0889, 0.3583, 0.8527], ["C", "8f", 0.1179, 0.1261, 0.024], ["C", "8f", 0.1834, 0.1069, 0.6123], ["C", "8f", 0.2142, 0.2499, 0.683], ["H", "8f", 0.0729, 0.1284, 0.3384], ["H", "8f", 0.0726, 0.2706, 0.7774], ["H", "8f", 0.1466, 0.3671, 0.4209], ["H", "8f", 0.1562, 0.3767, 0.8961], ["H", "8f", 0.1633, 0.3306, 0.6554], ["H", "8f", 0.2384, 0.2052, 0.3455], ["H", "8f", 0.2401, 0.234, 0.7919], ["N", "8f", 0.1719, 0.0863, 0.9772], ["N", "8f", 0.2089, 0.0468, 0.5284], ["S", "8f", 0.062, 0.2912, 0.9868], ["S", "8f", 0.1081, -0.0013, 0.1348]], "relaxed_in": "r²SCAN+rVV10", "starting_structure": "a measured one from the Crystallography Open Database"}, "values": {"band_gap_eV": 4.25, "gap_type": "direct", "valence_top_at": "near k = (0, 0.42, 0)", "conduction_bottom_at": "near k = (0, 0.42, 0)", "least_direct_gap_eV": 4.25, "band_gap_with_spin_orbit_eV": 4.25}, "ground_state": {"method": "r²SCAN+rVV10", "program": "dft", "energy_above_hull_meV_per_atom": 251, "band_gap_eV": 3.43, "magnetic_order": "none"}, "notes_on_the_results": {"notes": ["The valence bands are as high at the zone-boundary point k = (0.5, 0.5, 0), to within 0.01 eV.", "Spin–orbit coupling doesn't change the gap in r²SCAN on this structure, and so is taken not to change HSE06's.", "The remaining notes are on the crystal's structure and ground state.", "Its volume ends 7% smaller than in the measured structure from which it began. The calculation leaves out thermal and zero-point expansion."]}, "run_times": {"this_property": ["HSE06 single point with band energies (72 atoms, 8 k-points, bands at 5 k-points): 42 s on 32 vCPUs (Intel Xeon).", "r²SCAN single point, 2 runs (72 atoms): 11 s (16 k-points) and 19 s (48 k-points) on 16 vCPUs (Intel Xeon).", "r²SCAN single point with band energies, 3 runs (72 atoms, 16 k-points): from 19 s (bands at 50 k-points) to 32 s (bands at 19 k-points) on 16 vCPUs, summing to 70 s.", "r²SCAN+SOC single point with band energies (72 atoms, 16 k-points, with a search for the band edges over many further k-points): 60 s on 16 vCPUs (Intel Xeon).", "Together these used 65 vCPU-minutes.", "Of these, the runs added for a study of the band edges with spin–orbit coupling (methods run: r²SCAN, r²SCAN+SOC) used 43 vCPU-minutes.", "A calculation may also rest on runs that weren't added for it."]}}